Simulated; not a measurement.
{"fragment": "SiH3SiH2SiH2", "formula": "Si3H7", "covered_by": "Cl*, 14 in the cell, or 8.8 a nm²", "face": "MnP-type RhSi(011)", "about": "Part of a network of reactions for the thermal atomic layer deposition of RhSi on itself. The slab was cut from the crystal at rev-vdW-DF2's lattice (a = 5.570, b = 3.107, c = 6.393 Å), and is 7.0 Å thick, with its lowest 50% of atoms held and Si outermost. In rev-vdW-DF2 it had the lowest surface energy of 38 endings of 9 low-index faces that aren't polar, each in its smallest cell, at chemical potentials midway between those of the film's equilibria with its two neighbouring solids. In rev-vdW-DF2's tests of this slab with Cl, CO and an adatom, a finer k-mesh than the energies' moved an energy of adsorption by up to 0.02 eV (1.2%), and more held layers by 0.05 eV (3.8%), where the percentages are of those energies' mean size. The film is taken to be this form of the crystal, though it may grow in another, or be amorphous.", "method": "Plane-wave PAW DFT in our DFT code. rev-vdW-DF2 made the structures and vibrations, from starts that learned potentials proposed, and r²SCAN+rVV10, optB88-vdW and RPBE are single points on those structures. optB88-vdW is close kin to rev-vdW-DF2, so their agreement shows little. RPBE has no dispersion, so it binds large fragments too weakly, to the slab and to each other. A star marks what is adsorbed. Energies are electronic, with no zero-point energy unless they say so. PET-MAD ran with D3 dispersion. The slab is Rh48Si48, with its lowest 48 atoms held, in a cell of 1.58 nm² by 25 Å, with a dipole correction. Its k-mesh is 2×2 shifted for structures and 2×2 shifted for energies, which are extrapolated from a Gaussian smearing of 0.2 eV. Each energy had a search for lower electronic states. rev-vdW-DF2's also tested for a magnet, and the other methods have spin only where it found one. In a bond or a structure the slab's atoms are marked (s) and the layer's (l), and z is from the slab's highest atom under the layer alone. Atoms count as bonded within 1.22 times the sum of their covalent radii plus 0.1 Å, and hollows of different stacking aren't told apart. Wavenumbers are with the slab held still, so by the reduced mass the stretch of a bond to one of its atoms is too low, by up to about half where that atom is much the lighter. The layer is held still too, so the stretch of a heavy atom's bond to one of its light atoms can be several times too low. The layer's copies are spectators, and whatever the equation names is added to them. Every structure has that same count, which stay whole on the slab but are arranged anew, and its energy is taken against the layer alone, as its own search arranged it, which needn't be the lowest way. What is added can squeeze the spectators into the rest of a small cell, which can cost more than on a wide face at this coverage. Only a metal atom that is added, bare or in a complex, may bond to spectators, and not if one of its ligands is their like. Any other bond to one counts as another species, and so as another step. Whether such a layer would form, or last at a process's temperature, isn't tested here.", "the_layer_alone_in_rev-vdW-DF2": {"copies_by_their_bonds": {"Cl to 1 Si": 8, "Cl to 2 Rh": 6}}, "known_errors": ["Against 9 binding energies of H, O and small molecules on Ru, Rh and Ir, derived from measurements, the mean absolute error was 0.33 eV (29% of the mean size) in rev-vdW-DF2, 0.49 (43%) in r²SCAN+rVV10, 0.33 (29%) in optB88-vdW and 0.29 (25%) in RPBE. In rev-vdW-DF2, all of them were too strong. RPBE's error is mostly that of NH₃ and two alkanes, which it binds too weakly or not at all. In rev-vdW-DF2, 7 differences between them of over 0.2 eV (0.61 on average) were 25% off, and 100% had the right sign. So rev-vdW-DF2 missed our pass mark (0.2 eV and 25%, with differences under 50% off and 85% right in sign). Trends between faces are barely tested. No measured case had a halogen, a precursor or a large ligand, or was on Mo or a compound.", "That check is of clean faces. Among spectators only two values were checked, water's binding among O on Ru and CO's barrier to burning among O on Rh (with 0.44 of a layer, against the measured 0.5), and the mean absolute error was 0.18 eV (20% of the mean size) in rev-vdW-DF2, 0.33 (37%) in r²SCAN+rVV10, 0.18 (21%) in optB88-vdW and 0.27 (30%) in RPBE. These are too few for a pass.", "A lower arrangement may exist. A fragment that is no step's reactant has seldom had such a start.", "Of 161 random states and tops on covered faces, a search twice as long from another seed found one lower by over 0.1 eV for 29 (18%), by 1.12 eV at most, and only a higher one for 25. It found one for 1 of the 2 that had none.", "In 14 random cases with no spin in the narrower cells, VASP's r²SCAN+rVV10 gave the saddles' heights over their two ends within 0.008 eV of this program's on average (1.0% of their mean size), and 0.04 eV at worst."], "search": "The learned potential PET-MAD relaxed 64 starts, and then 32 changes to the lowest. Some were set aside, as it bonded to a spectator (23 starts); a spectator rose out of contact with the slab (3 starts); one of the slab's atoms left its site (3 starts). Another learned potential relaxed the lowest again. DFT relaxed 2 of the proposed structures.", "reaction": "3 SiH4(g) → SiH3SiH2SiH2* + 2.5 H2(g)", "its_energy_eV": {"covered": {"rev-vdW-DF2": -1.69, "r²SCAN+rVV10": -1.82, "optB88-vdW": -1.28, "RPBE": 0.46, "range": "2.28 eV, 174% of their mean size (0.54 eV without RPBE)", "signs": "differ, but only by RPBE's"}, "clean": {"rev-vdW-DF2": -1.84, "r²SCAN+rVV10": -2.03, "optB88-vdW": -1.54, "RPBE": -0.47}}, "rise_from_the_clean_face_eV": {"rev-vdW-DF2": 0.16, "r²SCAN+rVV10": 0.21, "optB88-vdW": 0.26, "RPBE": 0.92, "range": "0.76 eV, 196% of their mean size (0.10 eV without RPBE)", "signs": "agree"}, "in_rev-vdW-DF2": {"bonded": "Si to 2 Rh; H to 1 Rh (×3); Si to 2 Rh and 1 Si", "bonded_on_the_clean_face": "Si to 2 Rh (×2); Si to 1 Rh and 1 Si; H to 1 Si; H to 1 Rh", "bonds_to_the_slab_Å": {"Si1–Rh(s)": [2.38, 2.44], "H2–Rh(s)": [1.69], "Si4–Rh(s)": [2.51, 2.56], "Si4–Si(s)": [2.87], "H5–Rh(s)": [1.7], "H6–Rh(s)": [1.63]}, "own_bonds_Å": {"Si1–H2": 1.76, "Si1–H3": 1.49, "Si1–Si4": 2.38, "Si4–H5": 1.66, "Si4–H6": 1.85, "Si4–Si7": 2.39, "Si7–H8": 1.49, "Si7–H9": 1.49, "Si7–H10": 1.49}, "bader_charge_e": 0.83, "bader_charges_e": {"Si1": 1.42, "Si4": 0.61, "Si7": 2.16}, "work_function_eV": {"the_layer_alone": 6.07, "with_it": 5.66}, "wavenumbers_cm-1": "93 115 149 177 192 219 225 300 381 424 436 460 507 520 544 553 621 747 817 899 910 987 1264 1530 1660 1758 2150 2163 2187 2207", "to_the_nearest_spectators_Å": ["H2–Cl(l) 2.65", "H10–Cl(l) 2.93", "H2–Cl(l) 2.99"], "structure_Å": "Si1 0.00 0.00 0.99; H2 -1.71 -0.41 0.86; H3 -0.04 -0.64 2.34; Si4 0.98 2.16 1.15; H5 2.58 1.83 0.88; H6 1.04 3.93 0.64; Si7 1.51 2.90 3.37; H8 0.23 3.10 4.11; H9 2.26 1.75 3.96; H10 2.32 4.14 3.36; Rh(s) 0.91 -0.89 -1.02; Rh(s) -1.72 0.16 -0.73; Rh(s) 0.48 3.58 -0.85; Rh(s) 2.53 1.63 -0.81; Si(s) -1.64 2.51 0.02; Cl(l) -4.05 -0.32 2.12; Cl(l) 3.49 5.50 1.04; Cl(l) -2.44 -3.30 1.05"}, "run_times": ["a search for a fragment's layers with the learned potential PET-MAD (116 atoms): 2,883 s on 16 vCPUs (AMD EPYC).", "anneals by molecular dynamics, and relaxations with a learned potential, and not DFT (110 atoms): 41 s on one shared H100.", "relaxations with a learned potential, and not DFT, 2 runs (110 to 120 atoms): 1 s each on one shared H100.", "rev-vdW-DF2 relaxation of a slab in our DFT code, 7 runs (110 to 120 atoms): 100 to 285 s each on 16 vCPUs (AMD EPYC, Intel Xeon).", "rev-vdW-DF2 single point on a slab in our DFT code, with a search for lower electronic states, 4 runs (110 to 120 atoms): 44 to 476 s each on 16 vCPUs (AMD EPYC, Intel Xeon).", "a search for a fragment's poses with the learned potential PET-MAD (106 atoms): 856 s on 16 vCPUs (AMD EPYC).", "a search for a fragment's poses among spectators with the learned potential PET-MAD (120 atoms): 578 s on 16 vCPUs (Intel Xeon).", "r²SCAN+rVV10 single point on a slab in our DFT code, with a search for lower electronic states, 2 runs (110 to 120 atoms): 239 to 350 s each on 16 vCPUs (Intel Xeon).", "optB88-vdW single point on a slab in our DFT code, with a search for lower electronic states, 2 runs (110 to 120 atoms): 43 to 144 s each on 16 vCPUs (AMD EPYC, Intel Xeon).", "RPBE single point on a slab in our DFT code, with a search for lower electronic states, 2 runs (110 to 120 atoms): 28 to 61 s each on 16 vCPUs (AMD EPYC, Intel Xeon).", "rev-vdW-DF2 force constants of an adsorbate by finite differences in our DFT code, 2 runs (120 atoms): 503 to 776 s each on 16 vCPUs (AMD EPYC, Intel Xeon)."]}